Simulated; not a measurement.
{"formula": "Ba2CuUS5", "space_group": "Cmc2_1", "property": "magnetic ground state among collinear orders", "method": {"name": "r²SCAN+rVV10", "program": "dft", "known_error": "On compounds of Ce, Yb and the actinides in our tests, it told rightly whether a magnet has a net moment or is an antiferromagnet in 29 of 41, and gave moments to 30 of 43 that have no magnetic order. Its competing phases and elements may have used any of our builds. Put on one zero, their energies agreed within 0.13 meV per atom in nine of ten, but about one magnetic run in fifty ended in another state."}, "notes": ["The moments are spins alone, and a site's is that within a sphere whose radius is about 0.4 of its atom's shortest bond.", "A label such as S1 counts that element's sites, in the structure's order.", "The values with spin–orbit coupling rest on a further run, with no atom moved and the spins started along c. All the others leave it out. A small change in an actinide's spin doesn't show that the coupling matters little.", "A partly filled 5f shell has several states in r²SCAN, and a calculation can end in one that is up to 0.1 eV per atom above the lowest, with another gap and another ranking of the magnetic orders.", "The moments on uranium are the spins alone, without the orbital moment, which opposes the spin and is usually as large or larger. The real moments on uranium, and their order, may be quite different, or they may vanish.", "r²SCAN puts the filled 5f levels of uranium too high and the empty ones too low, so the real gap may be much wider than r²SCAN's.", "The ground state's band edges weren't searched for again with spin–orbit coupling, so its gap with that may be too wide. The ground state's two gaps alone don't show whether spin–orbit coupling has inverted the bands."], "caution": "Some of these results are doubtful; see the notes after them.", "values": {"magnetic_order": "antiferromagnetic", "kind_of_order_is_decided_in_this_method": true, "net_moment_μB_per_formula_unit": 0.0, "site_moments_μB": {"U": [1.24, -1.24], "S1": [0.08, -0.08], "S4": [0.06, -0.06]}, "with_spin_orbit": {"sizes_of_spin_moments_μB": {"U": 1.1}}, "without_it_on_the_same_k_points": {"sizes_of_spin_moments_μB": {"U": 1.24}}, "list_of_orders": [{"order": "the ground state's order (spins opposed in all of the U–U pairs at 4.10 Å, half at 6.98 Å and half at 8.96 Å)", "energy_meV_per_magnetic_atom": -2.9}, {"order": "spins opposed in none of the U–U pairs at 4.10 Å, all at 6.98 Å and all at 8.96 Å", "energy_meV_per_magnetic_atom": -0.6}, {"order": "spins opposed in none of the U–U pairs at 4.10 Å, half at 6.98 Å and all at 8.96 Å", "energy_meV_per_magnetic_atom": 0.0}, {"order": "parallel spins", "energy_meV_per_magnetic_atom": 0}]}, "structure": {"cell": {"a": 4.103, "b": 17.442, "c": 12.753}, "sites": [["Ba", "4a", 0, 0.1133, 0], ["Ba", "4a", 0, 0.1171, 0.361], ["Cu", "4a", 0, 0.4355, 0.2676], ["U", "4a", 0, 0.1935, 0.6735], ["S", "4a", 0, 0.0481, 0.6772], ["S", "4a", 0, 0.3004, 0.0358], ["S", "4a", 0, 0.3057, 0.3126], ["S", "4a", 0, 0.3409, 0.6794], ["S", "4a", 0, 0.4999, 0.4218]], "relaxed_in": "r²SCAN+rVV10", "starting_structure": "a calculated one from the Alexandria database"}, "ground_state": {"method": "r²SCAN+rVV10", "program": "dft", "energy_above_hull_meV_per_atom": 7}, "notes_on_the_results": {"notes": ["By their coarse meshes of k-points, the list's energies can be several meV off.", "Spins are opposed in all of the U–U pairs at 4.10 Å. The spins form (110) layers 1.6 to 2.4 Å apart, two up and two down.", "This is the lowest state found from eight collinear starts. The list's distances and energies, per U, are from rougher runs with fewer k-points, on the structure relaxed from parallel spins. With the two compared states relaxed and with the full k-points, this state lies 5.4 meV per U below parallel spins. The list leaves out further states, from +0.1 up."]}}